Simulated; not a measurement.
{"formula": "K2SiO3", "space_group": "P2_1/c", "property": "an error bar on a formation energy", "method": {"name": "BEEF-vdW's ensemble, starting from the crystal as relaxed in r²SCAN", "program": "VASP 6.6.1", "settings": {"compare": "elements"}, "run_in": "BEEF-vdW", "as_run": ["Energies in BEEF-vdW, by VASP. Each spread is one standard deviation over its ensemble of functionals, with the structures and densities held.", "The crystal was relaxed again in BEEF-vdW, and its volume grew by 6.1%."], "by_quantity": ["formation energy: BEEF-vdW, with its ensemble's spread"], "in_general": "The crystal, its elements and competing phases are relaxed in BEEF-vdW, which has an ensemble of variants (Wellendorff et al., 2012). All variants are GGAs with the same dispersion, so their spread misses shared errors. Of our 124 nonmagnetic compounds, 65% had a measured enthalpy within one spread. BEEF-vdW's formation enthalpies averaged 0.18 eV per atom too shallow for insulators, 0.12 for carbides, nitrides and borides, and about right for intermetallics. VASP gives the energies, their parts, forces and stresses, and ASE makes the ensemble's members from the parts. Our own scripts step the structures to their minima, take differences between phases, and work out the members' spread and shares."}, "notes": ["Energies in BEEF-vdW, by VASP. Each spread is one standard deviation over its ensemble of functionals, with the structures and densities held.", "It wasn't set against any competing phase."], "values": {"formation_energy_in_BEEF-vdW_in_eV_per_atom": -2.363, "spread_of_the_formation_energy_over_BEEF-vdW's_ensemble_in_eV_per_atom": 0.22}, "structure": {"cell": {"a": 6.264, "b": 12.772, "c": 15.737, "beta": 107.32}, "sites": [["K", "4e", 0.022, 0.1144, 0.4186], ["K", "4e", 0.1102, 0.1177, 0.8604], ["K", "4e", 0.1147, 0.6978, 0.3007], ["K", "4e", 0.2723, 0.5846, 0.5284], ["K", "4e", 0.3442, 0.5048, 0.7795], ["K", "4e", 0.4232, 0.6428, 0.9978], ["Si", "4e", 0.1724, 0.1187, 0.6359], ["Si", "4e", 0.2728, 0.1515, 0.102], ["Si", "4e", 0.4688, 0.2461, 0.2863], ["O", "4e", 0.0628, 0.5848, 0.8519], ["O", "4e", 0.101, 0.063, 0.114], ["O", "4e", 0.1317, 0.235, 0.5837], ["O", "4e", 0.2771, 0.7312, 0.6573], ["O", "4e", 0.2851, 0.0399, 0.5824], ["O", "4e", 0.3066, 0.1958, 0.3373], ["O", "4e", 0.3501, 0.143, 0.7371], ["O", "4e", 0.3932, 0.1306, 0.0276], ["O", "4e", 0.47, 0.17, 0.1997]], "relaxed_in": "r²SCAN", "starting_structure": "a measured one from the Crystallography Open Database"}, "notes_on_the_results": {"notes": ["The crystal was relaxed again in BEEF-vdW, and its volume grew by 6.1%.", "Formation energy: −2.363 eV per atom, with a spread of 0.220, from bcc K (space group Im-3m), Si (space group Fd-3m) and O₂ molecules."], "on_the_method": {"uncertainty_of_the_calculation": {"formation energy": "0.22 eV per atom"}}}, "run_times": {"this_calculation": ["VASP, BEEF-vdW single point, 2 runs (72 atoms): 5.2 min (4 k-points, light settings) and 20 min (20 k-points) on 32 vCPUs.", "The learned potential PET-OMat, finite-difference Hessian to precondition DFT's relaxation (72 atoms): 26 s on 4 vCPUs (Intel Xeon).", "VASP, BEEF-vdW relaxation (72 atoms, 4 k-points, 6 steps): 37 min on 32 vCPUs (Intel Xeon).", "VASP, BEEF-vdW single point with its error ensemble (72 atoms, 20 k-points): 24 min on 32 vCPUs (AMD EPYC).", "VASP, BEEF-vdW single point with its error ensemble, 3 runs: from 21 s (1 atom, 12×12×12 k-mesh) to 4.4 min (2 atoms, 1 k-point, spin-polarised) on 16 vCPUs, summing to 5.2 min.", "Together these used 47 vCPU-hours."]}}